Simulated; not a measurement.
{"formula": "Fr2TlBr4", "space_group": "I4/mmm", "property": "electric field gradients and quadrupole couplings", "method": {"name": "r²SCAN+rVV10", "program": "dft", "known_error": "In our tests on 74 crystals, 83 quadrupole couplings of various elements lay typically 10% from the measured ones, and within 25% four times in five, though small ones can be far off."}, "notes": ["The gradients are for atoms at rest. Vzz is the tensor's principal value of largest size. A coupling is the size of eQVzz/h, for the isotope's tabulated quadrupole moment Q (Stone, IAEA, INDC(NDS)-0833, 2021). A site's number counts its element's sites in the structure's order.", "Spin–orbit coupling is left out, which can move the gradients at and beside Tl. In our tests it moved some heavy elements' by next to nothing, and Bi's in Bi₂Se₃ by over half.", "We haven't compared a gradient at Fr and Tl with measurement, so the known error doesn't cover it.", "The remaining notes are on the crystal's structure and ground state.", "Nearly all the compounds of Fr from which the hull is built are copies of like elements' compounds, so a missing competing phase is likelier than usual."], "caution": "Some of these results are doubtful; see the notes after them.", "structure": {"cell": {"a": 5.656, "c": 18.461}, "sites": [["Fr", "4e", 0, 0, 0.358], ["Tl", "2a", 0, 0, 0], ["Br", "4c", 0, 0.5, 0], ["Br", "4e", 0, 0, 0.1621]], "relaxed_in": "r²SCAN+rVV10", "starting_structure": "a guess, made by putting other elements into another crystal's structure, with its cell estimated from like compounds, by learned potentials and a fit to DFT's volumes"}, "values": {"sites": {"Fr": {"Vzz_1e21_V_per_m2": -3.26, "asymmetry": 0.0}, "Tl": {"Vzz_1e21_V_per_m2": 3.62, "asymmetry": 0.0}, "Br1": {"Vzz_1e21_V_per_m2": 34.2, "asymmetry": 0.04, "Vzz_axis": "at right angles to c (towards a neighbouring Tl)", "isotope": "79Br", "quadrupole_coupling_size_MHz": 255, "highest_NQR_line_MHz": 128}, "Br2": {"Vzz_1e21_V_per_m2": 12.6, "asymmetry": 0.0, "Vzz_axis": "along c (towards a neighbouring Tl)", "isotope": "79Br", "quadrupole_coupling_size_MHz": 94.1, "highest_NQR_line_MHz": 47.1}}}, "ground_state": {"method": "r²SCAN+rVV10", "program": "dft", "energy_above_hull_meV_per_atom": 31, "magnetic_order": "none"}, "notes_on_the_results": {"notes": ["By Löwdin's projections, Br1's p orbital along the axis of Vzz holds 1.56 electrons, and the two across it 1.93 each on average; Br2's p orbital along the axis of Vzz holds 1.76 electrons, and the two across it 1.93 each on average. These counts move charge from anions to cations, so they compare only between sites with like neighbours, and to about 0.03 electron. In our tests such counts followed large changes of a gradient, but not always those of about 10%.", "At Fr and Tl, a coarser mesh of k-points may change the gradient by up to a quarter, or by 0.04 × 10²¹ V/m² where it is small."]}, "run_times": {"this_property": ["r²SCAN+rVV10 single point with electric field gradients, 2 runs (7 atoms): 10 s (800 k-points) and 37 s (1,728 k-points) on 16 vCPUs (Intel Xeon).", "r²SCAN+rVV10 single point (7 atoms, 392 k-points): 24 s on 4 vCPUs (AMD EPYC).", "Together these used 14 vCPU-minutes."]}}